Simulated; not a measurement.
{"formula": "BaIrSbO6", "space_group": "P312", "property": "surface energy and band edges", "of": {"face": "(1 0 -1 0)", "terminations": ["half a plane of BaO2, with Sb at 1.55 Å beneath it as cut", "half a plane of BaO2, with Ir at 1.52 Å beneath it as cut"]}, "method": {"name": "r²SCAN on a slab, with HSE06 for the band edges that are marked so", "program": "dft", "known_error": "Magnets with a gap are untested, and on ten faces of other crystals ionisation energies were on average 0.8 eV too low in r²SCAN and 0.4 eV off in HSE06, and up to 1.7 and 1.1 too low."}, "notes": ["The moments are sizes, for each element's outermost atoms, however deep those lie. Each is within a sphere whose radius is about 0.4 of its atom's shortest bond, so a change in that bond at the face changes the value by that alone.", "The cut leaves half of one plane on each side, and a face that ends in a whole plane can have very different values.", "The cut breaks 6.5 Ba–O (2.71 Å), 3.3 Ir–O (1.97 Å) and 3.3 Sb–O (2.00 Å) bonds per nm², for the two new faces together.", "The slab's two sides differ, so its energy and stress are their means, and any pair of numbers is in the order of the terminations.", "The slab's atoms weren't shaken in DFT, so any distortion that orders the orbitals at the face may have been missed. In our tests with a U on six faces whose ions have a choice of orbitals, shaking lowered two surface energies, by 12 and 23%.", "The slab is bare and stoichiometric. A learned potential (PET-OMat) chose its cut and starting positions, from which r²SCAN relaxed it, with its middle held. A reconstruction may have been missed.", "The remaining notes are on the crystal's structure and ground state.", "The ground state's two gaps alone don't show whether spin–orbit coupling has inverted the bands.", "With spin–orbit coupling a gap in r²SCAN is usually too narrow, unless the bands are inverted, so it needn't be nearer the real one than the gap without.", "The magnetic orders were compared without spin–orbit coupling, which is strong on Ir, and can change which is lowest.", "r²SCAN can choose the wrong magnetic order, or give one to a crystal that really has none."], "caution": "Some of these results are doubtful; see the notes after them.", "values": {"mean_surface_energy_J_per_m2": 1.02, "ionisation_energy_eV": [4.77, 4.59], "electron_affinity_eV": [4.3, 4.12], "ionisation_energy_hse06_eV": [5.55, 5.48], "electron_affinity_hse06_eV": [3.9, 3.83], "mean_tensile_surface_stress_averaged_over_directions_N_per_m": -0.1, "outer_atoms_move_out_from_slab_middle_A": [{"O": -0.06, "Ba": -0.1}, {"O": -0.03, "Ba": -0.23}], "moment_within_spheres_of_topmost_atoms_μB": [{"Ir": 0.79}, {"Ir": 0.68}], "their_moment_within_spheres_in_the_crystal_μB": [{"Ir": 0.85}, {"Ir": 0.85}]}, "structure": {"cell": {"a": 5.304, "c": 5.761}, "sites": [["Ba", "1a", 0, 0, 0], ["Ir", "1d", "1/3", "2/3", 0.5], ["Sb", "1f", "2/3", "1/3", 0.5], ["O", "6l", 0.0047, 0.3886, 0.3073]], "relaxed_in": "r²SCAN", "starting_structure": "a calculated one from the Alexandria database", "slab": {"atoms": 90, "thickness_A": 23.0, "surface_cell": {"a": 5.3, "b": 11.52, "gamma": 90.0}}}, "ground_state": {"method": "r²SCAN", "program": "dft", "energy_above_hull_meV_per_atom": 39, "magnetic_order": "antiferromagnetic"}, "notes_on_the_results": {"notes": ["A thinner slab gives 1.07 J/m² at the end of its relaxation, but 1.05 in its final run, which may be in another state of its spins or orbitals.", "The slab was started in the crystal's magnetic order, and no other was tried, but the spins of some Ir atoms near a face turned over.", "The values leave out spin–orbit coupling, which takes the crystal's gap from 0.47 to 0.21 eV, and can move both band edges. If it inverts the bands, the real face may have states that cross the gap.", "Another cut of this face gives 1.01 J/m², as the mean of its two sides.", "The remaining notes are on the crystal's structure and ground state.", "Without a U, the gap in r²SCAN of a compound with moments on an open d shell can be several times too narrow.", "By the formula's charges, its Ir has four 5d electrons, and in an octahedron spin–orbit coupling usually leaves such an ion with no moment (J = 0). So the real crystal may well have no moments on Ir, and no order of them. In our tests K₂OsBr₆ and Ba₂YIrO₆ kept their moments even with the coupling, though both are really non-magnetic (Warzanowski et al., doi:10.1103/PhysRevB.108.125120, 2023; and Hammerath et al., arXiv:1707.06027, 2017)."]}, "run_times": {"this_property": ["The learned potential PET-OMat, first guess at the structure, which DFT may not use (18 atoms): 12 s on 4 vCPUs (Intel Xeon).", "The learned potential PET-OMat, screening and relaxations of candidate slabs, 4 runs: from 68 s (at most 96 atoms, 1 face) to 6.7 min (at most 200 atoms, 5 faces) on 16 vCPUs, summing to 14 min.", "r²SCAN single point, 18 runs (spin-polarised): from 24 s (36 atoms, 8 k-points, cell with vacuum) to 6.9 min (90 atoms, 55 k-points, cell with vacuum) on 16 vCPUs (AMD EPYC), summing to 43 min.", "r²SCAN single point (18 atoms, 120 k-points, spin-polarised): 85 s on 4 vCPUs (AMD EPYC).", "r²SCAN relaxation in a fixed cell, 9 runs (spin-polarised, cell with vacuum): from 90 s (36 atoms, 15 k-points, 7 steps) to 5.2 min (90 atoms, 28 k-points, 5 steps) on 16 vCPUs (AMD EPYC), summing to 30 min.", "r²SCAN single point with band energies, 4 runs (bands at 22 k-points, spin-polarised, cell with vacuum): from 4.6 min (72 atoms, 24 k-points) to 8.9 min (90 atoms, 55 k-points) on 16 vCPUs (AMD EPYC), summing to 26 min.", "r²SCAN single point with band energies, 2 runs (18 atoms, bands at 1 k-point, spin-polarised): 14 s (32 k-points) and 21 s (75 k-points) on 4 vCPUs (AMD EPYC).", "HSE06 single point with band energies (18 atoms, 32 k-points, bands at 3 k-points, spin-polarised): 72 s on 16 vCPUs (AMD EPYC).", "HSE06 single point, 4 runs (8 k-points, spin-polarised, cell with vacuum): from 3.5 min (36 atoms) to 12 min (54 atoms) on 16 vCPUs (AMD EPYC), summing to 31 min.", "Together these used 39 vCPU-hours.", "These runs were for 4 cuts of its faces together."]}}